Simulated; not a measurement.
{"formula": "SrCuVO4(OH)", "space_group": "P2_12_12_1", "property": "magnetic ground state among collinear orders", "method": {"name": "r²SCAN+U (U = 3 eV on Cu and 1 eV on V)", "program": "dft", "known_error": "It can choose the wrong order, or give one to a crystal that really has none, and on three antiferromagnets of divalent Cu in our tests, r²SCAN with a U made the strongest coupling 1.3 to 1.9 times the measured one. Its competing phases and elements may have used any of our builds. Put on one zero, their energies agreed within 0.13 meV per atom in nine of ten, but about one magnetic run in fifty ended in another state."}, "notes": ["The moments are spins alone, and a site's is that within a sphere whose radius is about 0.4 of its atom's shortest bond.", "A label such as O1 counts that element's sites, in the structure's order.", "In our tests on ten oxides and oxychlorides of divalent Cu, the gap in r²SCAN with a U missed measured ones by 0.4 eV on average, and was from 1.0 too narrow to 0.4 too wide."], "caution": "Some of these results are doubtful; see the notes after them.", "values": {"magnetic_order": "antiferromagnetic", "kind_of_order_is_decided_in_this_method": true, "net_moment_μB_per_formula_unit": 0.0, "site_moments_μB": {"Cu": [0.72, -0.72], "O1": [0.06, -0.06, 0.0], "O2": [0.09, -0.09, 0.0]}, "list_of_orders": [{"order": "the ground state's order (spins opposed in half of the Cu–Cu pairs at 2.94 Å, none at 6.09 Å and none at 6.15 Å)", "energy_meV_per_magnetic_atom": -0.9}, {"order": "spins opposed in half of the Cu–Cu pairs at 2.94 Å, all at 6.09 Å and none at 6.15 Å", "energy_meV_per_magnetic_atom": -0.9}, {"order": "spins opposed in half of the Cu–Cu pairs at 2.94 Å, half at 6.09 Å and half at 6.15 Å", "energy_meV_per_magnetic_atom": -0.9}, {"order": "spins opposed in half of the Cu–Cu pairs at 2.94 Å, none at 6.09 Å and all at 6.15 Å", "energy_meV_per_magnetic_atom": -0.8}, {"order": "parallel spins", "energy_meV_per_magnetic_atom": 0}, {"order": "spins opposed in all of the Cu–Cu pairs at 2.94 Å, none at 6.09 Å and none at 6.15 Å", "energy_meV_per_magnetic_atom": 4.8}]}, "structure": {"cell": {"a": 5.886, "b": 7.553, "c": 9.631}, "sites": [["Sr", "4a", 0.0231, 0.1347, 0.1735], ["Cu", "4a", 0.2499, 0.2536, 0.4996], ["V", "4a", 0.0109, 0.6105, 0.6696], ["O", "4a", 0.0026, 0.1085, 0.4391], ["O", "4a", 0.0041, 0.9283, 0.9468], ["O", "4a", 0.0573, 0.7879, 0.5654], ["O", "4a", 0.2351, 0.1343, 0.7398], ["O", "4a", 0.239, 0.6052, 0.7776], ["H", "4a", 0.0111, 0.9959, 0.4897]], "relaxed_in": "r²SCAN+U (U = 3 eV on Cu and 1 eV on V)", "starting_structure": "a calculated one from the Materials Project"}, "ground_state": {"method": "r²SCAN+U", "program": "dft", "energy_above_hull_meV_per_atom": 0}, "notes_on_the_results": {"notes": ["By their coarse meshes of k-points, the list's energies can be several meV off.", "Spins are opposed in half of the Cu–Cu pairs at 2.94 Å. The spins form (100) layers 2.9 Å apart, two up and two down.", "This is the lowest state found from 16 collinear starts. The list's distances and energies, per Cu, are from rougher runs with fewer k-points, on the structure relaxed from parallel spins. With the full k-points, and relaxed only where that promised a gain, this state lies 0.9 meV per Cu below parallel spins. Relaxing this order promised next to no gain, so its structure is the one to which the parallel start relaxed. The list leaves out further states, from −0.8 up.", "The electrons with a U may settle in several states, and this is the lowest that a search found in this cell."]}}